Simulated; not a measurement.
{"formula": "Ag3In(IO3)6", "space_group": "P-1", "property": "effective masses", "method": {"name": "r²SCAN without spin–orbit coupling or phonons, as the bare bands' conductivity masses, averaged over each edge's carriers at 300 K", "program": "The DFT code and BoltzTraP2 26.3.1", "known_error": "We have no test on bands as narrow as its holes', whose masses depend strongly on the functional, and whose real carriers often hop as small polarons, while in our tests the electrons' masses of 12 semiconductors were 8% off HSE06's."}, "notes": ["A carrier's mass is the harmonic mean over directions.", "The distance to the next band is the least at one k-point, among the states within 0.1 eV of the edge.", "A density-of-states mass gives the effective density of states at 300 K, and can lie under the conductivity mass where a band isn't parabolic.", "Spin–orbit coupling on its heavy atoms can change the masses markedly.", "Values are capped at 50 mₑ. A heavier mass is only rough, and the interpolation's noise can make it far too light.", "Coordinates of k are in the reciprocal axes of the conventional cell.", "The remaining notes are on the crystal's structure and ground state.", "r²SCAN puts Cu's and Ag's filled d levels too high, so such a compound's gap is typically 0.8 to 1.5 eV too narrow, and can close.", "With spin–orbit coupling a gap in r²SCAN is usually too narrow, so it needn't be nearer the real one than the gap without."], "caution": "The crystal's structure or ground state is in some doubt; see the notes after the results.", "structure": {"cell": {"a": 8.087, "b": 10.443, "c": 11.128, "alpha": 74.99, "beta": 89.75, "gamma": 75.46}, "sites": [["Ag", "1a", 0, 0, 0], ["Ag", "1f", 0.5, 0, 0.5], ["Ag", "2i", 0.0732, 0.6112, 0.0926], ["Ag", "2i", 0.3851, 0.4003, 0.3754], ["In", "1b", 0, 0, 0.5], ["In", "1d", 0.5, 0, 0], ["I", "2i", 0.04, 0.6173, 0.6028], ["I", "2i", 0.1718, 0.2002, 0.1621], ["I", "2i", 0.2337, 0.807, 0.281], ["I", "2i", 0.2662, 0.196, 0.6888], ["I", "2i", 0.3246, 0.8112, 0.7521], ["I", "2i", 0.472, 0.3799, 0.9196], ["O", "2i", 0.0443, 0.785, 0.8945], ["O", "2i", 0.0453, 0.8231, 0.1826], ["O", "2i", 0.0397, 0.1969, 0.4234], ["O", "2i", 0.0541, 0.4186, 0.2469], ["O", "2i", 0.1418, 0.3931, 0.4895], ["O", "2i", 0.1431, 0.9549, 0.3442], ["O", "2i", 0.2128, 0.6673, 0.4099], ["O", "2i", 0.2064, 0.3393, 0.0362], ["O", "2i", 0.2363, 0.9553, 0.6088], ["O", "2i", 0.2709, 0.0541, 0.0958], ["O", "2i", 0.2746, 0.3376, 0.7512], ["O", "2i", 0.3142, 0.6687, 0.6896], ["O", "2i", 0.3472, 0.0486, 0.8266], ["O", "2i", 0.3592, 0.5897, 0.1857], ["O", "2i", 0.4218, 0.618, 0.9341], ["O", "2i", 0.4422, 0.8074, 0.0421], ["O", "2i", 0.4586, 0.1819, 0.6025], ["O", "2i", 0.4556, 0.1924, 0.285]], "relaxed_in": "r²SCAN", "starting_structure": "a measured one from the Crystallography Open Database"}, "values": {"electron_mass_mₑ": 1.1, "electron_masses_by_direction_mₑ": {"at 7° from c": 0.56, "at 20° from [110]": 1.9, "at 7° from [1−10]": 2.9}, "electron_density_of_states_mass_mₑ": 1.8, "effective_density_of_conduction_states_at_300_K_per_cm3": 5.9e+19, "conduction_bottom_at": "zone-boundary point k = (0, 0.5, 0)", "distance_to_the_next_conduction_band_eV": 0.15, "hole_mass_mₑ": "over 50", "hole_masses_by_direction_mₑ": {"at 18° from [1−11]": 42, "at 16° from [11−1]": "over 50", "at 19° from [1−1−1]": "over 50"}, "hole_density_of_states_mass_mₑ": 14, "effective_density_of_valence_states_at_300_K_per_cm3": 1.3e+21, "valence_top_at": "zone-boundary point k = (0, 0.5, 0)", "distance_to_the_next_valence_band_eV": 0.01}, "ground_state": {"method": "r²SCAN", "program": "dft", "energy_above_hull_meV_per_atom": 5, "magnetic_order": "none"}, "notes_on_the_results": {"notes": ["Holes, whose edge lies at the zone-boundary point k = (0, 0.5, 0): 41.7 mₑ at 18° from [1−11], 54 at 16° from [11−1] and 200 at 19° from [1−1−1], with a harmonic mean of 63. Their density-of-states mass, with all bands and valleys, is 13.9 mₑ. At the edge's own wavevector, the next band lies 0.08 eV lower. Among the states within 0.1 eV of the edge, that vertical distance falls to about 0.01 eV.", "The remaining notes are on the crystal's structure and ground state.", "The ground state's band edges weren't searched for again with spin–orbit coupling, so its gap with that may be too wide."]}, "run_times": {"this_property": ["r²SCAN single point with band energies, 6 runs (56 atoms, 12 k-points): from 9 s (bands at 1 k-point) to 4.3 min (bands at 320 k-points) on 16 vCPUs, summing to 12 min.", "BoltzTraP2, band interpolation and Boltzmann transport (56 atoms, 10 bands, 509 irreducible k-points): 3 s on 4 vCPUs (AMD EPYC).", "Together these used 3.3 vCPU-hours."]}}